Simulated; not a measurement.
{"material": "amorphous Ta₈₆Zr₁₄ oxide", "family": "amorphous high-κ oxides", "design": {"base": "Ta", "second": "Zr", "second_percent": 14, "third": null, "third_percent": 0, "fourth": null, "fourth_percent": 0, "nitrogen": 0}, "nominal_atomic_percent": {"O": 70.85, "Ta": 25.07, "Zr": 4.08}, "method": "One cell of this glass, which learned potentials quenched from the melt and DFT then relaxed. One cell's values scatter about the glass's. Springs kept the hot anions from pairing. So fast a quench leaves more disorder than a real glass has, and the composition may really crystallise or unmix. VASP then calculated the cells in r²SCAN+rVV10 at one k-point, without spin. A cell counts as relaxed if no force is over 0.15 eV/Å. A learned potential proposes how the ions follow a strain or a field, and directions in which it slides are pinned. That can leave one cell's modulus a fifth too high. The moduli are Voigt's averages, an upper bound. Neighbours are counted within 1.32 times the cation's usual distance to its three nearest anions, and their means are over the cations. The mean bond length averages each kind of bond's median. The formation energy is from the elements' crystals and molecules, whose runs had their own cutoff and k-meshes, with no correction. The electrons' responses are plain r²SCAN's. The spectrum is of independent electrons on a finer mesh, with the empty bands raised by HSE06's shift. Tauc's line is fitted where α is 30,000 to 200,000 per cm, and no gap is given where it ends well below the cells' lowest transitions. The index is at 633 nm, from ε∞ in a finite field, with that spectrum's dispersion.", "check_against_measurements": {"summary": "Against measurements on dense films and bulk glasses of oxides and oxynitrides, this method's mean error, and its root-mean-square error in a change, were: density 1% low and 5% (45 cases); Young's modulus 18% low and 21% (29 cases); index 1% high and 3% (34 cases); dielectric constant κ 3% low and 37% (76 cases); Tauc gap 13% low and 23% (31 cases, and 1 with no value). Over amorphous materials of all sorts, they were 1% high and 2% for 50 bond lengths, and 1% high and 13% for 53 coordination numbers. No formation energy or thermal conductivity was compared.", "properties": {"density": {"bar": "met", "least_change_taken_as_resolved": "12%"}, "Young's modulus": {"bar": "missed, with an error in a change of 21% (23% among films), against a bar of 11% and 64% for predicting no change", "least_change_taken_as_resolved": "26%"}, "refractive index": {"bar": "missed, with an error in a change of 4.1% among films, against a bar of 3.5% and 19% for predicting no change", "least_change_taken_as_resolved": "7%"}, "dielectric constant κ": {"bar": "missed, with an error in a change of 37% (45% among films), against a bar of 15% and 90% for predicting no change", "least_change_taken_as_resolved": "57%"}, "Tauc gap": {"bar": "missed, with an error in a change of 23%, against a bar of 9% and 39% for predicting no change", "least_change_taken_as_resolved": "26%"}, "mean bond length": {"bar": "missed, with an error in a change of 2.7% among films, against a bar of 2% and 22% for predicting no change", "least_change_taken_as_resolved": "4%"}, "mean coordination number": {"bar": "missed, with an error in a change of 13% (15% among films), against a bar of 10% and 69% for predicting no change", "least_change_taken_as_resolved": "17%"}}}, "atoms_in_the_cell": {"O": 73, "Ta": 26, "Zr": 4}, "density_g_per_cm3": 7.531, "youngs_modulus_gpa": 107.53, "mean_coordination": 5.867, "mean_bond_length_angstrom": 1.993, "formation_energy_ev_per_atom": -3.097, "static_dielectric_constant": 21.357, "refractive_index": 2.147, "tauc_gap_ev": 4.678, "bulk_modulus_gpa": 79.381, "shear_modulus_gpa": 42.194, "electronic_dielectric_constant": 4.418, "hse06_gap_between_levels_at_gamma_ev": 4.544, "failures": [], "structure_from_the_learned_potential": {"cubic_cell_side_angstrom": 11.137, "positions_angstrom": {"O": [[7.065, 4.214, 8.432], [5.895, 8.884, 8.571], [5.016, 5.38, 7.191], [9.343, 3.319, 9.266], [10.161, 0.553, 4.667], [9.15, 1.162, 2.39], [1.632, 0.271, 9.139], [5.856, 2.934, 6.175], [1.275, 10.863, 3.422], [0.236, 4.03, 6.007], [2.884, 9.213, 8.478], [9.891, 7.559, 6.796], [8.223, 7.303, 4.37], [10.493, 6.557, 4.005], [2.888, 8.253, 0.059], [7.142, 6.722, 7.389], [2.477, 11.057, 0.297], [3.188, 9.356, 4.916], [10.615, 3.048, 3.548], [9.856, 4.883, 1.96], [4.288, 9.389, 2.145], [9.249, 2.32, 6.942], [5.247, 0.537, 8.142], [8.224, 4.371, 4.624], [4.781, 3.054, 9.101], [7.491, 1.659, 9.704], [10.007, 9.363, 3.468], [10.259, 7.194, 0.664], [1.853, 10.498, 6.537], [5.172, 3.332, 3.251], [8.362, 10.239, 10.302], [4.2, 7.74, 6.732], [5.998, 5.792, 4.908], [2.424, 3.025, 10.426], [10.372, 0.933, 10.29], [6.179, 0.548, 2.431], [8.451, 5.396, 10.709], [0.622, 8.408, 5.266], [8.716, 9.766, 5.801], [1.139, 5.875, 10.797], [2.408, 2.842, 3.14], [10.523, 0.243, 7.454], [1.282, 7.438, 7.843], [6.02, 4.306, 11.126], [4.204, 1.018, 5.621], [1.478, 5.067, 3.632], [10.447, 5.648, 9.037], [4.472, 1.882, 0.719], [0.296, 9.148, 10.187], [5.178, 6.96, 1.087], [8.365, 3.018, 0.72], [0.236, 2.351, 8.448], [0.344, 1.405, 1.587], [7.864, 8.049, 0.685], [9.074, 4.973, 7.034], [8.056, 0.157, 7.828], [1.456, 1.587, 5.393], [3.469, 4.372, 5.111], [3.582, 4.65, 1.169], [3.795, 6.351, 3.33], [10.288, 10.092, 1.182], [1.406, 4.586, 8.124], [5.5, 10.591, 10.973], [9.071, 7.945, 9.397], [2.76, 2.118, 7.538], [2.381, 6.786, 5.546], [7.338, 5.671, 2.214], [3.843, 0.585, 3.227], [7.322, 1.014, 4.999], [11.048, 3.5, 0.228], [3.64, 6.383, 9.142], [1.761, 7.798, 2.486], [6.24, 6.583, 9.87]], "Ta": [[2.058, 9.669, 10.145], [10.614, 4.019, 7.777], [8.839, 0.581, 5.969], [9.341, 1.363, 8.806], [8.959, 6.712, 8.066], [9.522, 8.978, 11.039], [1.217, 6.937, 4.023], [2.372, 8.574, 6.655], [4.618, 2.079, 7.437], [10.401, 5.468, 0.087], [5.375, 7.104, 8.336], [1.197, 0.95, 7.41], [9.929, 2.767, 1.679], [6.924, 6.479, 0.525], [1.801, 6.102, 9.052], [2.676, 11.134, 4.618], [4.192, 3.409, 10.907], [10.573, 11.094, 2.799], [7.496, 3.54, 10.107], [8.71, 5.67, 3.475], [4.285, 6.011, 5.541], [4.748, 0.072, 1.418], [9.664, 8.392, 5.006], [1.016, 3.289, 4.462], [3.616, 7.756, 1.748], [3.597, 4.306, 3.042]], "Zr": [[7.002, 4.645, 6.41], [5.574, 1.586, 4.192], [1.089, 1.586, 10.831], [6.632, 10.621, 9.261]]}}, "structure_relaxed_by_dft": {"cubic_cell_side_angstrom": 11.121, "positions_angstrom": {"O": [[7.065, 4.259, 8.418], [5.887, 8.881, 8.518], [4.996, 5.34, 7.192], [9.324, 3.319, 9.262], [10.165, 0.556, 4.656], [9.142, 1.141, 2.371], [1.641, 0.284, 9.133], [5.866, 2.938, 6.159], [1.294, 10.821, 3.417], [0.234, 3.975, 6.005], [2.919, 9.204, 8.458], [9.884, 7.505, 6.795], [8.237, 7.245, 4.394], [10.531, 6.537, 3.986], [2.91, 8.218, 0.018], [7.113, 6.717, 7.361], [2.532, 11.053, 0.307], [3.197, 9.313, 4.919], [10.609, 3.028, 3.538], [9.879, 4.854, 1.951], [4.249, 9.41, 2.114], [9.25, 2.308, 6.946], [5.216, 0.55, 8.134], [8.234, 4.33, 4.631], [4.807, 3.073, 9.082], [7.459, 1.673, 9.682], [9.984, 9.341, 3.465], [10.23, 7.187, 0.668], [1.858, 10.475, 6.536], [5.135, 3.346, 3.245], [8.348, 10.24, 10.275], [4.199, 7.703, 6.717], [5.941, 5.75, 4.871], [2.417, 3.085, 10.381], [10.352, 0.933, 10.295], [6.144, 0.605, 2.372], [8.429, 5.42, 10.678], [0.651, 8.388, 5.25], [8.746, 9.73, 5.812], [1.148, 5.862, 10.825], [2.4, 2.805, 3.102], [10.513, 0.227, 7.461], [1.257, 7.456, 7.866], [6.013, 4.362, 0.003], [4.204, 1.03, 5.615], [1.461, 5.023, 3.589], [10.438, 5.637, 9.05], [4.452, 1.939, 0.686], [0.327, 9.138, 10.18], [5.19, 6.948, 1.223], [8.362, 3.033, 0.703], [0.232, 2.333, 8.465], [0.355, 1.394, 1.57], [7.856, 8.043, 0.686], [9.074, 4.963, 7.026], [8.031, 0.161, 7.808], [1.482, 1.555, 5.383], [3.397, 4.315, 5.12], [3.552, 4.699, 1.168], [3.632, 6.382, 3.394], [10.31, 10.065, 1.174], [1.383, 4.589, 8.114], [5.456, 10.578, 10.93], [9.103, 7.962, 9.36], [2.744, 2.145, 7.545], [2.338, 6.722, 5.618], [7.377, 5.635, 2.223], [3.842, 0.597, 3.221], [7.32, 0.983, 4.984], [11.04, 3.479, 0.204], [3.626, 6.33, 9.123], [1.728, 7.847, 2.456], [6.188, 6.642, 9.898]], "Ta": [[2.083, 9.674, 10.121], [10.597, 4.003, 7.776], [8.836, 0.556, 5.962], [9.313, 1.354, 8.807], [8.93, 6.688, 8.075], [9.5, 8.967, 11.025], [1.286, 6.921, 4.003], [2.375, 8.55, 6.658], [4.606, 2.091, 7.405], [10.391, 5.458, 0.092], [5.369, 7.09, 8.313], [1.193, 0.957, 7.389], [9.923, 2.738, 1.671], [6.899, 6.462, 0.557], [1.775, 6.104, 9.061], [2.693, 11.105, 4.619], [4.18, 3.477, 10.862], [10.578, 11.053, 2.797], [7.479, 3.556, 10.093], [8.745, 5.636, 3.485], [4.239, 5.958, 5.557], [4.683, 0.111, 1.369], [9.694, 8.347, 5.008], [1.031, 3.27, 4.458], [3.577, 7.773, 1.734], [3.546, 4.3, 3.025]], "Zr": [[6.995, 4.641, 6.378], [5.58, 1.583, 4.146], [1.094, 1.624, 10.794], [6.601, 10.61, 9.236]]}}, "run_times": ["melt and quench on the learned potential PET-MAD-S 1.6 (with VASP's single points, to correct its pressure), 6 runs (96 to 103 atoms): 4,244 to 11,401 s each on 4 vCPUs (AMD EPYC, Intel Xeon).", "r²SCAN+rVV10 relaxation in VASP, 6 runs (96 to 103 atoms): 446 to 4,885 s each on 16 vCPUs (AMD EPYC).", "r²SCAN response to a field in VASP, 4 runs (96 to 103 atoms): 1,501 to 3,573 s each on 16 vCPUs (AMD EPYC, Intel Xeon).", "r²SCAN+rVV10 force constants in VASP, 4 runs (96 to 103 atoms): 532 to 1,486 s each on 16 vCPUs (AMD EPYC, Intel Xeon).", "r²SCAN+rVV10 elastic constants in VASP, 5 runs (96 to 103 atoms): 953 to 1,668 s each on 16 vCPUs (AMD EPYC).", "HSE06 levels in VASP, 4 runs (96 to 103 atoms): 275 to 493 s each on 16 vCPUs (AMD EPYC, Intel Xeon).", "r²SCAN optical spectrum in VASP, 4 runs (96 to 103 atoms): 546 to 1,001 s each on 16 vCPUs (AMD EPYC, Intel Xeon).", "r²SCAN response to a field in VASP (again, by damped steps, as the Born charges had missed their sum rule) (103 atoms): 3,042 s on 16 vCPUs (AMD EPYC).", "r²SCAN+rVV10 elastic constants in VASP, with no result: 953 s on 16 vCPUs (Intel Xeon)."]}